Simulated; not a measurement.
{"formula": "USbS4", "space_group": "P2/m", "property": "effective masses", "method": {"name": "r²SCAN+rVV10 without spin–orbit coupling or phonons, as the bare bands' conductivity masses, averaged over each edge's carriers at 300 K", "program": "The DFT code and BoltzTraP2 26.3.1"}, "notes": ["The layers lie in the bc plane.", "A carrier's mass is the harmonic mean over directions.", "The distance to the next band is the least at one k-point, among the states within 0.1 eV of the edge.", "The moments are held in their order, which a real crystal may have lost at 300 K. Another order, even of nearly the same energy, can halve or double a heavy mass.", "Values are capped at 50 mₑ. A heavier mass is only rough, and the interpolation's noise can make it far too light.", "In reality an actinide's 5f bands are much changed by spin–orbit coupling and by correlation, which are left out, so the figures for any edge that is made of them are only a rough guide.", "The remaining notes are on the crystal's structure and ground state.", "A partly filled 5f shell has several states in r²SCAN, and a calculation can end in one that is up to 0.1 eV per atom above the lowest, with another gap and another ranking of the magnetic orders.", "The ground state's moments on uranium are the spins alone, without the orbital moments that spin–orbit coupling brings. The real moments on uranium, and their order, may be quite different, or they may vanish.", "r²SCAN puts the filled 5f levels of uranium too high and the empty ones too low, so the real gap may be much wider than r²SCAN's.", "With spin–orbit coupling a gap in r²SCAN+rVV10 is usually too narrow, so it needn't be nearer the real one than the gap without.", "r²SCAN+rVV10 can choose the wrong magnetic order, or give one to a crystal that really has none."], "caution": "Some of these results are doubtful; see the notes after them.", "structure": {"cell": {"a": 5.767, "b": 3.973, "c": 6.85, "beta": 90.55}, "sites": [["U", "1a", 0, 0, 0], ["Sb", "1f", 0, 0.5, 0.5], ["S", "2m", 0.2433, 0, 0.3187], ["S", "2n", 0.241, 0.5, 0.8435]], "relaxed_in": "r²SCAN+rVV10", "starting_structure": "a calculated one from the Alexandria database"}, "values": {"electron_mass_mₑ": 9.1, "electron_masses_by_direction_mₑ": {"at 3° from c": 4.2, "along b": 13, "at 3° from the normal to the bc plane": "over 50"}, "electron_mass_within_layers_mₑ": 6.4, "electron_density_of_states_mass_mₑ": 11, "effective_density_of_conduction_states_at_300_K_per_cm3": 8.6e+20, "distance_to_the_next_conduction_band_of_its_spin_eV": 0.05, "hole_mass_mₑ": 1.1, "hole_masses_by_direction_mₑ": {"at 5° from the normal to the ab plane": 0.47, "along b": 3.0, "at 5° from a": 4.0}, "hole_mass_within_layers_mₑ": 0.82, "hole_density_of_states_mass_mₑ": 3.0, "effective_density_of_valence_states_at_300_K_per_cm3": 1.3e+20, "distance_to_the_next_valence_band_of_its_spin_eV": 0.0}, "ground_state": {"method": "r²SCAN+rVV10", "program": "dft", "energy_above_hull_meV_per_atom": 75, "magnetic_order": "antiferromagnetic"}, "notes_on_the_results": {"notes": ["Electrons: 4.23 mₑ at 3° from c, 12.7 along b and 62 at 3° from the normal to the bc plane, with a harmonic mean of 9.06. Within the layers the mass runs from 4.25 mₑ along c to 12.7 along b, with a harmonic mean of 6.37. Their density-of-states mass, with all bands and valleys, is 10.6 mₑ. At the edge's own wavevector, the next band of its spin lies 0.28 eV higher. Among the states within 0.1 eV of the edge, that vertical distance falls to about 0.05 eV.", "The gap of these bands, 0.90 eV, is well under HSE06's, 1.59, so their edges may be other states than the real ones, or have other shapes.", "The magnetic cell is twice as large as the crystal's primitive cell. That folds the bands, so the next band can be the same one, brought from another wavevector."], "on_the_method": {"known_error": "We have no test on magnets or on bands as narrow as its electrons', whose masses depend strongly on the functional, and whose real carriers often hop as small polarons."}}, "run_times": {"this_property": ["r²SCAN+rVV10 single point with band energies, 7 runs (12 atoms, 120 k-points, spin-polarised): from 9 s (bands at 1 k-point) to 57 s (bands at 264 k-points) on 16 vCPUs (Intel Xeon), summing to 4.0 min.", "BoltzTraP2, band interpolation and Boltzmann transport (12 atoms, 10 bands, 798 irreducible k-points): 36 s on 4 vCPUs (AMD EPYC).", "Together these used 67 vCPU-minutes."]}}